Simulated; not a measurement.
{"formula": "SnF2", "space_group": "C2/c", "property": "orbital make-up of the electronic states", "method": {"name": "r²SCAN, with Löwdin's projections of the states", "program": "our DFT code", "known_error": "In our tests on 61 crystals, our DFT code and VASP agreed within 0.05 eV on a centre and 1 point on a share nine times in ten, but another choice of orbitals often changes a share by 10 to 60% of itself, and typically moves a centre by 0.1 eV, or by 0.3 for an early metal's d and 0.7 for a metal's p."}, "notes": ["Our DFT code projects the states on free atoms' orbitals, made orthogonal by Löwdin's method, and our own script averages over energy, so counts and shares are approximate.", "A shell's centre is the mean energy of the middle 80% of its filled states, over all its element's atoms, and its marks are the means around their 10% and 90% points. Its count includes its share of the bonds, so a formally empty shell has one too.", "What a shell has below the lowest energy that is counted, as in the 2s bands of N, O and F, is left out, so its count can be short.", "Energies are from the valence-band top, and states are counted down to −12 eV, or −17 for Sn 5s. A shell may have gaps between its marks, so its centre is a mean and needn't be a level. Weight in a distant band can pull a mark far out, and the centre too.", "The shares of the highest filled and the lowest empty state are means over any states that are degenerate with them. Those within 0.3 eV can differ, since a flatter band nearby can outweigh that state.", "The rest of the states lies in shells that aren't named, such as most elements' outer s, or in no orbital, as between the atoms.", "These states are calculated without spin–orbit coupling, which would split Sn 5p.", "The remaining notes are on the crystal's structure and ground state.", "The gap of a halide in r²SCAN is typically 25 to 35% too narrow, by our tests."], "values": {"filled_shells": {"Sn 5s": {"electrons_per_atom": 1.7, "centre_eV": -3.49, "lower_mark_eV": -7.9, "upper_mark_eV": -0.5}, "Sn 5p": {"electrons_per_atom": 0.9, "centre_eV": -3.66, "lower_mark_eV": -6.0, "upper_mark_eV": -0.6}, "F 2p": {"electrons_per_atom": 5.6, "centre_eV": -4.38, "lower_mark_eV": -6.5, "upper_mark_eV": -3.0}}, "shares_within_0.3_eV_of_the_valence_band_top_percent": {"Sn 5s": 53, "F 2p": 27, "Sn 5p": 19, "the rest": 1}, "shares_within_0.3_eV_of_the_conduction_band_bottom_percent": {"Sn 5p": 76, "F 2p": 9, "Sn 5s": 5, "the rest": 11}, "shares_of_the_highest_filled_state_percent": {"Sn 5s": 54, "F 2p": 24, "Sn 5p": 21, "the rest": 1}, "shares_of_the_lowest_empty_state_percent": {"Sn 5p": 77, "F 2p": 8, "Sn 5s": 2, "the rest": 13}}, "structure": {"cell": {"a": 13.313, "b": 4.889, "c": 13.771, "beta": 109.55}, "sites": [["Sn", "8f", 0.1178, 0.0292, 0.1859], ["Sn", "8f", 0.1273, 0.489, 0.9415], ["F", "8f", 0.0278, 0.3172, 0.5814], ["F", "8f", 0.1144, 0.2147, 0.8196], ["F", "8f", 0.1784, 0.1588, 0.0424], ["F", "8f", 0.2376, 0.2447, 0.6932]], "relaxed_in": "r²SCAN", "starting_structure": "a measured one from the Crystallography Open Database"}, "ground_state": {"method": "r²SCAN", "program": "our DFT code", "energy_above_hull_meV_per_atom": 0, "magnetic_order": "none"}, "run_times": {"this_property": ["Our DFT code, r²SCAN single point with density of states (24 atoms, 6×6×6 k-mesh, 13×13×13 k-mesh for the density of states): 3.9 min on 16 vCPUs (Intel Xeon)."]}}